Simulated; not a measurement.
{"formula": "V7Ge", "space_group": "Pm-3", "property": "electron–phonon coupling and superconductivity", "method": {"name": "Harmonic phonons and their coupling to the electrons by linear response in r²SCAN, without spin–orbit coupling, and then the isotropic Eliashberg equations, with an assumed μ* of 0.13, the conventional value (arXiv:cond-mat/9604124), which we take at the phonons' root mean square energy", "program": "dft", "known_error": "In our tests on 39 superconductors it gave 0.3 to 5.5 times the measured transition temperature, and typically 1.3 times, on 20 its λ was typically 1.5 times the value inferred from experiment, and a few metals that hardly superconduct, or don't, got transitions of up to 12 K."}, "notes": ["The mesh of phonons stands for a supercell 14 Å wide. The electrons' smearing of 0.4 eV, with which the phonons were calculated, can hide a weak charge-density wave. For the sums over the Fermi surface, the phonons and their coupling were interpolated onto a much denser mesh.", "Spin fluctuations are left out, and if they are strong here they would lower the transition, or remove it.", "In our test, V and two compounds of Ni got three to five times their measured transitions, and other crystals that are rich in V, Cr or Ni may too.", "Our own script gets the gap at 0 K, which is Δ and not 2Δ, from the isotropic transition by Mitrović's fit, the coherence length from that gap, and the penetration depth from λ and the plasma energy, as means over directions for a crystal without defects."], "caution": "Some of these results are doubtful; see the notes after them.", "values": {"electron_phonon_coupling_lambda": 0.68, "lambda_by_the_element_that_moves": {"V": 0.59, "Ge": 0.09}, "three_lowest_branches_share_of_lambda_percent": 18, "most_strongly_coupled_share_of_the_zone_that_gives_half_of_lambda_percent": 47, "superconducting_temperature_K": 6.4, "superconducting_temperature_at_other_mu_star_K": {"0.10": 8.8, "0.16": 4.4}, "superconducting_temperature_anisotropic_K": 7.7, "superconducting_temperature_by_mcmillans_formula_K": 6.8, "superconducting_temperature_by_allen_and_dynes_formula_K": 7.0, "superconducting_gap_meV": 0.99, "gap_spread_percent": 26, "london_penetration_depth_nm": 91, "coherence_length_nm": 25, "sommerfeld_coefficient_with_phonon_enhancement_mJ_per_K2_per_mol_of_formula_units": 33, "states_of_both_spins_at_fermi_level_per_eV_per_atom": 1.05, "plasma_energy_eV": 2.8, "root_mean_square_fermi_speed_1e6_m_per_s": 0.2, "coupling_weighted_logarithmic_mean_phonon_energy_meV": 24, "coupling_weighted_root_mean_square_phonon_energy_meV": 27, "lambda_times_mean_square_phonon_energy_meV2": 480, "phonon_energy_below_which_half_of_lambda_lies_meV": 26, "highest_phonon_energy_meV": 40}, "structure": {"cell": {"a": 4.74}, "sites": [["V", "1a", 0, 0, 0], ["V", "6f", 0.2441, 0, 0.5], ["Ge", "1b", 0.5, 0.5, 0.5]], "relaxed_in": "r²SCAN", "starting_structure": "a calculated one, made by putting other elements into a structure from the Materials Project or the Crystallography Open Database and relaxing it with the learned potential PET-OMat"}, "ground_state": {"method": "r²SCAN", "program": "dft", "energy_above_hull_meV_per_atom": 0, "magnetic_order": "none"}, "notes_on_the_results": {"notes": ["The density of states is averaged over much less than 0.1 eV, and a mean over that range differs from it.", "The anisotropic transition temperature is from equations that let the gap vary over the Fermi surface, and follow the density of states away from the Fermi level. At a quarter of that temperature, the middle 90% of the states at the Fermi level have gaps of 1.08 to 1.39 meV, a spread of 26% of their mean.", "With an eighth of the points on the mesh for the Fermi surface, λ comes out within 1%, and the transition 0.1 K higher. The full mesh's density of states is within 3% of the converged one. The phonons' own mesh wasn't refined. The phonons were calculated directly at none of the wavevectors that would double the primitive cell, so an instability there could be missed."]}, "run_times": {"this_property": ["r²SCAN single point, 2 runs (8 atoms): 6 s (5×5×5 k-mesh) and 9 s (864 k-points) on 4 vCPUs (AMD EPYC).", "r²SCAN relaxation (8 atoms, 432 k-points, 2 steps): 7 s on 4 vCPUs (AMD EPYC).", "r²SCAN DFPT electron–phonon coupling with its ground state, Boltzmann resistivity and Eliashberg equations (8 atoms, 6×6×6 k-mesh, 3×3×3 q-mesh, 18×18×18 fine k- and q-mesh): 6.5 min on 60 vCPUs (Intel Xeon).", "Together these used 6.6 vCPU-hours."]}}